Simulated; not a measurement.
{"reaction": "GaBr3 + H2O → GaBr2(OH) + HBr", "what": "Exchange of Br in gallium tribromide with H2O, in the gas", "ligands": {"OH": "hydroxo"}, "about": "Each species is calculated as one uncharged molecule in vacuum, in its lowest form found, whatever its form in a real solid, liquid or vapour. Molecules are chosen to fill series, and some have never been made.", "series": ["Exchange of Br in MBr3 with H2O, in the gas", "Exchange of X in GaX3 with H2O, in the gas", "Exchange of Br in GaBr3 with a co-reactant, in the gas"], "method": {"program": "The DFT code, in Gaussian basis sets, with all electrons and scalar relativity (X2C).", "structures": "Shapes, conformers and spins were searched with the learned potential OrbMol-v2. The lowest few of each spin were then relaxed in PBE0-D3(BJ), which also gave the harmonic vibrations. That used x2c-TZVPPall on C and H, and the energies' basis on other atoms.", "energies": "Single points on those structures, each with a search for lower electronic states, in x2c-TZVPPall (quadruple zeta from K on) with added diffuse functions, and with no counterpoise correction. Open shells are unrestricted, and so is a singlet where that lowers it. Each species has the spin that is lowest in ωB97M-V, which is the main method. ωB97M(2) is a double hybrid.", "CCSD(T)": "On restricted Hartree–Fock orbitals, in x2c-TZVPPall, plus MP2's change on going to x2c-QZVPPall with added diffuse functions. Hf to Hg instead have cc-pwCVTZ-PP and cc-pwCVQZ-PP, with core potentials. The valence is correlated, with any shells just under it, and the rest is frozen. It isn't extrapolated to a complete basis.", "thermal_terms": "An ideal gas at 1 bar, of rigid rotors with PBE0-D3(BJ)'s unscaled harmonic vibrations. The entropy of modes under about 100 cm⁻¹ is damped by Grimme's formula. Only one conformer counts, so entropies and free energies of floppy molecules are rough. All the methods share these terms, and the spin–orbit shift.", "charges_and_bond_orders": "Intrinsic charges and spin populations come from the DFT code's own form of intrinsic atomic orbitals, and bond orders are Wiberg–Mayer indices in similar orbitals.", "spin_orbit_coupling": "Only degenerate radicals' first-order lowering is counted, from their PBE0 orbitals, or for a free atom from the DFT code's built-in PBE atom."}, "check_against_measurements": "This reaction counts as unchecked, as the check had too few cases like it. On 30 measured exchange enthalpies (nearly all the mean, per ligand, of replacing all of a centre's halides, methyls or hydrides with HF or water), ωB97M-V is off by a mean of 5 kJ/mol (11%), and passes the marks that were set beforehand.", "check_of_the_search": "Of 139 random reactions that were searched again, with 2.5 times the effort and other random starts, 0 of 263 species and 2 of 32 saddles came out over 4 kJ/mol lower. The largest fall in a barrier was 41 kJ/mol (13%). The reaction enthalpies moved by a mean of 0.1 kJ/mol (0.04%). That leaves out 1 whose repeat hadn't ended.", "products_less_reactants": {"enthalpy_at_298_K_kJ_per_mol": {"ωB97M-V": 61.0, "PBE0-D3(BJ)": 67.0, "r²SCAN-D4": 59.3, "ωB97M(2)": 60.6, "CCSD(T)": 60.1}, "agreement": "The 5 values agree on its sign. They span 8 kJ/mol, or 13% of ωB97M-V's.", "its_parts_kJ_per_mol": {"ωB97M-V electronic energy": 69.5, "spin–orbit shift": 0.0, "PBE0-D3(BJ) zero-point energy": -7.0, "heating to 298 K": -1.5}, "PBE0-D3(BJ)_entropy_at_298_K_J_per_mol_K": 11, "ωB97M-V_Gibbs_energy_at_1_bar_kJ_per_mol": {"298 K": 58, "500 K": 55, "700 K": 51}, "D3(BJ)_dispersion's_part_of_PBE0's_value_kJ_per_mol": 2.5}, "barrier": {"path": "One step, in the reactant's spin, in which one molecule of the co-reactant binds to the centre, and passes a hydrogen to the leaving ligand's donor atom. No other mechanism was searched, and one may be faster. Any complex of the two reactants isn't calculated here. Where a Lewis acid meets a base such as NH3 or H2O, the barrier from their complex can be higher by 100 kJ/mol or more.", "search": "It's the lowest found in 16 tries with the learned potential OrbMol-v2, refined in ωB97M-V. It was followed downhill to both sides in ωB97M-V too.", "check_against_measurements": "This kind of step is unchecked, as the check had no such case. A check on 9 measured activation energies (of β-hydride elimination from alkyls of B, Al and Ga, and of the decay of SiH4, Si2H6 and GeH4) missed its marks, as only 5 gave a saddle in PBE0. With ωB97M-V added for such saddles, 9 of the same cases give one, and ωB97M-V is off by a mean of 10 kJ/mol (6.3%), and most on Si2H6, whose saddle lies under its products. Its changes between like molecules are 83% off, and too few are clear for a verdict.", "notes": ["PBE0-D3(BJ) gave no saddle here that could be followed down to both sides, so for this barrier the structures and vibrations of the saddle and the reactants are ωB97M-V's.", "In enthalpy the saddle lies below the separate products, so parting those takes more than this barrier."], "from_the_separate_reactants_to_the_saddle_without_tunnelling": {"enthalpy_at_298_K_kJ_per_mol": {"ωB97M-V": 40.3, "PBE0-D3(BJ)": 37.4, "r²SCAN-D4": 27.4, "ωB97M(2)": 40.9, "CCSD(T)": 40.4}, "agreement": "The 5 values agree on its sign. They span 14 kJ/mol, or 34% of ωB97M-V's.", "its_parts_kJ_per_mol": {"ωB97M-V electronic energy": 50.2, "spin–orbit shift": 0.0, "ωB97M-V zero-point energy": -5.1, "heating to 298 K": -4.8}, "ωB97M-V_entropy_at_298_K_J_per_mol_K": -134, "ωB97M-V_Gibbs_energy_at_1_bar_kJ_per_mol": {"298 K": 80, "500 K": 108, "700 K": 136}, "D3(BJ)_dispersion's_part_of_PBE0's_value_kJ_per_mol": -7.3}, "saddle_in_ωB97M-V_with_PBE0's_charges_and_orders": {"imaginary_wavenumber_cm⁻¹": 296, "breaking": [{"bond": "O–H", "length_Å": 1.606, "order": 0.17}, {"bond": "Ga–Br", "length_Å": 2.727, "order": 0.35}], "forming": [{"bond": "Br–H", "length_Å": 1.504, "order": 0.74}, {"bond": "Ga–O", "length_Å": 1.833, "order": 0.65}], "moving_hydrogen's_intrinsic_charge_e": 0.24, "centre's_intrinsic_charge_e": 0.76, "atoms_Å": "Ga 0.000 0.000 0.000; Br 0.098 -1.715 -2.118; Br -0.930 1.928 -0.723; Br -0.874 -1.212 1.679; O 1.798 -0.177 -0.309; H 1.348 -1.133 -1.519; H 2.237 0.644 -0.551"}}, "rates": {"method": "Transition-state theory for this one path, with no tunnelling or recrossing, for a free precursor molecule in 100 Pa of the co-reactant. It's capped where the step or its reverse would outrun the collisions of hard spheres 5 Å across. Where the two bind by over about 90 kJ/mol, most of the precursor can be held as their complex, and reacts more slowly than this. It's the forward rate alone, in the high-pressure limit, so a small molecule at a reactor's pressure can be far slower, and a surface far faster. The rates aren't checked against measurements, and an error of 10 kJ/mol changes one 8-fold at 300 °C. The methods share their entropies, whose error can be tenfold too, and isn't in the spread.", "200 °C": {"log10_of_the_rate_per_s": {"ωB97M-V": -1.6, "PBE0-D3(BJ)": -1.2, "r²SCAN-D4": -0.1, "ωB97M(2)": -1.6, "CCSD(T)": -1.6}, "spread_across_methods_in_powers_of_ten": 1.5, "in_ωB97M-V": {"set_by": "the saddle", "ΔH_kJ_per_mol": 41, "log10_of_the_prefactor_of_exp(−ΔH/RT)_per_s": 3.0}}, "300 °C": {"log10_of_the_rate_per_s": {"ωB97M-V": -0.7, "PBE0-D3(BJ)": -0.4, "r²SCAN-D4": 0.5, "ωB97M(2)": -0.8, "CCSD(T)": -0.7}, "spread_across_methods_in_powers_of_ten": 1.2, "in_ωB97M-V": {"set_by": "the saddle", "ΔH_kJ_per_mol": 42, "log10_of_the_prefactor_of_exp(−ΔH/RT)_per_s": 3.1}}, "400 °C": {"log10_of_the_rate_per_s": {"ωB97M-V": -0.1, "PBE0-D3(BJ)": 0.1, "r²SCAN-D4": 0.9, "ωB97M(2)": -0.2, "CCSD(T)": -0.1}, "spread_across_methods_in_powers_of_ten": 1.0, "in_ωB97M-V": {"set_by": "the saddle", "ΔH_kJ_per_mol": 43, "log10_of_the_prefactor_of_exp(−ΔH/RT)_per_s": 3.2}}}, "species": [{"species": "GaBr3", "name": "gallium tribromide", "formula": "Br3Ga", "spin": "singlet", "starts_relaxed": {"by the learned potential": 16, "by DFT, until clearly higher": 3}, "in_PBE0-D3(BJ)": {"bonds_to_the_centre": [{"ligand": "Br", "count": 3, "distances_Å": {"Ga–Br": 2.251}, "bond_order": 1.05, "relaxed_force_constant_N_per_m": 221, "ligand's_intrinsic_charge_e": -0.2}], "angles_degrees": {"Br–Ga–Br": [120]}, "centre's_charge_e": {"intrinsic": 0.61, "Bader": 1.4}, "dipole_moment_D": 0.0, "highest_filled_level_eV": -8.67, "orbital_gap_eV": 6.29, "zero_point_energy_kJ_per_mol": 7.2, "entropy_at_298_K_J_per_mol_K": 355, "strongest_harmonic_infrared_bands_[cm⁻¹,km/mol]": [[111, 4], [349, 129]], "atoms_Å": "Ga 0.000 0.000 0.000; Br 0.598 -1.378 -1.676; Br -0.030 2.226 -0.329; Br -0.569 -0.849 2.005"}}, {"species": "H2O", "name": "water", "formula": "H2O", "smiles": "O", "spin": "singlet"}, {"species": "GaBr2(OH)", "name": "dibromo(hydroxo)gallium", "formula": "HBr2GaO", "spin": "singlet", "starts_relaxed": {"by the learned potential": 24, "by DFT, until clearly higher": 3}, "in_PBE0-D3(BJ)": {"bonds_to_the_centre": [{"ligand": "Br", "count": 1, "distances_Å": {"Ga–Br": 2.243}, "bond_order": 1.06, "relaxed_force_constant_N_per_m": 229, "ligand's_intrinsic_charge_e": -0.21}, {"ligand": "Br", "count": 1, "distances_Å": {"Ga–Br": 2.259}, "bond_order": 1.02, "relaxed_force_constant_N_per_m": 214, "ligand's_intrinsic_charge_e": -0.24}, {"ligand": "OH", "count": 1, "distances_Å": {"Ga–O": 1.76}, "bond_order": 0.88, "relaxed_force_constant_N_per_m": 401, "ligand's_intrinsic_charge_e": -0.41}], "angles_degrees": {"Br–Ga–Br": [122], "Br–Ga–O": [118, 120]}, "centre's_charge_e": {"intrinsic": 0.86, "Bader": 1.57}, "dipole_moment_D": 1.18, "highest_filled_level_eV": -8.71, "orbital_gap_eV": 6.75, "zero_point_energy_kJ_per_mol": 41.0, "entropy_at_298_K_J_per_mol_K": 356, "strongest_harmonic_infrared_bands_[cm⁻¹,km/mol]": [[349, 72], [358, 88], [721, 104], [876, 104], [3896, 84]], "atoms_Å": "Ga 0.000 0.000 0.000; Br 0.274 -2.225 -0.075; Br -0.373 1.208 -1.873; O 0.083 0.796 1.568; H -0.046 1.745 1.511"}}, {"species": "HBr", "name": "hydrogen bromide", "formula": "HBr", "smiles": "Br", "spin": "singlet"}], "run_times": ["search over shapes, conformers and spins, with the learned potential OrbMol-v2, 4 runs (2 to 5 atoms): 10 to 22 s each on 4 vCPUs (AMD EPYC, Intel Xeon).", "PBE0-D3(BJ) relaxations and vibrations, in the DFT code, 4 runs (2 to 5 atoms): 6 to 363 s each on 4 vCPUs (AMD EPYC).", "single points in four functionals, with PBE0's charges and bond orders, in the DFT code, 7 runs (2 to 7 atoms): 9 to 159 s each on 4 vCPUs (AMD EPYC).", "CCSD(T) in a triple-zeta basis, and MP2 in a quadruple-zeta one, in the DFT code, 3 runs (4 to 7 atoms): 26 to 88 s each on 16 vCPUs (AMD EPYC).", "CCSD(T) in a triple-zeta basis, and MP2 in a quadruple-zeta one, in the DFT code, 3 runs (2 to 3 atoms): 3 to 4 s each on 4 vCPUs (AMD EPYC).", "CCSD(T) in a triple-zeta basis, and MP2 in a quadruple-zeta one, in the DFT code (5 atoms): 38 s on 8 vCPUs (AMD EPYC).", "search for the saddle point, with the learned potential OrbMol-v2 (7 atoms): 62 s on 4 vCPUs (Intel Xeon).", "PBE0-D3(BJ) saddle search and vibrations, in the DFT code (7 atoms): 910 s on 4 vCPUs (AMD EPYC).", "ωB97M-V saddle search, relaxations and vibrations, in the DFT code (7 atoms): 1,300 s on 8 vCPUs (AMD EPYC)."]}